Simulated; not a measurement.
{"formula": "FeRh2Pt6", "space_group": "P4_2/mnm", "property": "band gap", "method": {"name": "HSE06, without phonons or spin–orbit coupling", "program": "dft", "known_error": "In our tests HSE06 closed several narrow gaps, of up to 0.3 eV, and an optical one of 0.75 eV. A zero can also be false where the real crystal has a lower symmetry."}, "notes": ["The remaining notes are on the crystal's structure and ground state.", "r²SCAN puts the magnetic metals Cr, Fe and Co too low in energy beside many of their compounds, so one that has been made can seem unstable, most of all where that element is among its competing phases.", "r²SCAN can give a metal moments that are too large, or that the real one lacks, and can choose the wrong order."], "values": {"band_gap_eV": 0.0}, "structure": {"cell": {"a": 8.269, "c": 3.862}, "sites": [["Fe", "2a", 0, 0, 0], ["Rh", "4f", 0.3377, 0.3377, 0], ["Pt", "4g", 0.3389, 0.6611, 0], ["Pt", "8i", 0.0011, 0.3273, 0]], "relaxed_in": "r²SCAN", "starting_structure": "a calculated one from the Alexandria database"}, "ground_state": {"method": "r²SCAN", "program": "dft", "energy_above_hull_meV_per_atom": 2, "band_gap_eV": 0.0, "band_gap_with_spin_orbit_eV": 0.0, "magnetic_order": "ferromagnetic"}, "notes_on_the_results": {"notes": ["Neither spin has a gap at the Fermi level in HSE06."]}, "run_times": {"this_property": ["HSE06 single point with band energies (18 atoms, 64 k-points, bands at 9 k-points, spin-polarised): 3.3 min on 32 vCPUs (Intel Xeon).", "HSE06 single point (18 atoms, 64 k-points, spin-polarised): 89 s on 16 vCPUs (AMD EPYC).", "Together these used 2.1 vCPU-hours."]}}